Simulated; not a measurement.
{"formula": "La3Se4", "space_group": "I-43d", "property": "Raman spectrum", "method": {"name": "harmonic modes at Γ, from force constants by displacements in r²SCAN+rVV10", "program": "The DFT code, with our own scripts for the modes and their symmetries", "known_error": "In our tests on 8 metals, half of 23 measured Raman lines were met within 2.1%, but three were 13 to 15% off."}, "notes": ["Only a few kinds of bond are examined in naming a mode's motion, so it may also stretch others.", "The lines' areas aren't calculated.", "The k-points can move a metal's low modes far: in our tests a denser mesh raised one by half in one metal, and made a large imaginary one real in another."], "caution": "Some of these results are doubtful; see the notes after them.", "structure": {"cell": {"a": 9.057}, "sites": [["La", "12a", 0.375, 0, 0.25], ["Se", "16c", 0.0752, 0.0752, 0.0752]], "relaxed_in": "r²SCAN+rVV10", "starting_structure": "a measured one from the Crystallography Open Database"}, "values": {"lines_allowed_by_symmetry": 9, "strongest_line_cm-1": null, "strongest_line_percent_of_area": null, "strongest_line_efficiency_1e-9_per_cm_per_sr": null, "total_efficiency_1e-9_per_cm_per_sr": null, "lines": [{"frequency_cm-1": 57, "symmetry": "E", "kinetic_energy_and_motion": "La 97%"}, {"frequency_cm-1": 64, "symmetry": "T2", "kinetic_energy_and_motion": "La 88%"}, {"frequency_cm-1": 81, "symmetry": "T2", "kinetic_energy_and_motion": "La 57%, Se 43%"}, {"frequency_cm-1": 116, "symmetry": "T2", "kinetic_energy_and_motion": "Se 59%, La 41%"}, {"frequency_cm-1": 125, "symmetry": "A1", "kinetic_energy_and_motion": "Se 100%; stretches La–Se"}, {"frequency_cm-1": 144, "symmetry": "T2", "kinetic_energy_and_motion": "Se 52%, La 48%; stretches La–Se"}, {"frequency_cm-1": 148, "symmetry": "T2", "kinetic_energy_and_motion": "Se 91%"}, {"frequency_cm-1": 157, "symmetry": "E", "kinetic_energy_and_motion": "Se 99%"}, {"frequency_cm-1": 169, "symmetry": "E", "kinetic_energy_and_motion": "Se 98%"}], "optical_modes_by_where_symmetry_allows_them": {"Raman": "A1 + 3E", "Raman and infrared": "5T2", "neither Raman nor infrared": "2A2 + 5T1"}}, "ground_state": {"method": "r²SCAN+rVV10", "program": "dft", "energy_above_hull_meV_per_atom": 6, "magnetic_order": "none"}, "notes_on_the_results": {"notes": ["In r²SCAN+rVV10 the crystal has no gap, so any laser would be in resonance.", "A separate calculation of its harmonic spectrum, by frozen waves, found no imaginary mode at its own wavevectors."]}, "run_times": {"this_property": ["r²SCAN+rVV10 finite-difference Γ-point phonons with their ground state (14 atoms, 7×7×7 k-mesh): 5.4 min on 16 vCPUs (AMD EPYC)."]}}